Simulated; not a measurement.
{"step": "Rh(cod)(Cp)* → Rh(cyclo[CCH2CH2CHCHCH2CH2CH])(Cp)* + H*", "abbreviations": {"cod": "1,5-cyclooctadiene, C8H12", "Cp": "cyclopentadienyl, C5H5"}, "face": "Rh(211)", "about": "Part of a network of reactions for the thermal atomic layer deposition of Rh on itself. The slab was cut from the crystal at rev-vdW-DF2's lattice (a = 3.811 Å), and is 8.4 Å thick, with its lowest 50% of atoms held. It has (111) terraces three atoms wide, between (100) steps. In rev-vdW-DF2's tests of this slab with Cl, CO and an adatom, a finer k-mesh than the energies' moved an energy of adsorption by up to 0.02 eV (1.3%), a wider cell (where the site was the same) by 0.006 eV (0.4%), and more held layers by 0.03 eV (1.7%), where the percentages are of those energies' mean size. The clean slab has no moment in rev-vdW-DF2, but r²SCAN+rVV10 has a magnetic state that is 2 meV an atom lower, which isn't used.", "method": "Plane-wave PAW DFT in our DFT code. rev-vdW-DF2 made the structures and vibrations, from starts that learned potentials proposed, and r²SCAN+rVV10, optB88-vdW and RPBE are single points on those structures. optB88-vdW is close kin to rev-vdW-DF2, so their agreement shows little, and RPBE has no dispersion, so it binds large fragments too weakly. A star marks what is adsorbed. Each fragment is alone in its cell on a clean face, where a film that grows is crowded and rough. Energies are electronic, with no zero-point energy unless they say so. The slab is Rh120, with its lowest 60 atoms held, in a cell of 1.78 nm² by 27.5 Å, with a dipole correction. Its k-mesh is 2×2 shifted for structures and 2×2 shifted for energies, which are extrapolated from a Gaussian smearing of 0.2 eV. Each energy had a search for lower electronic states. rev-vdW-DF2's also tested for a magnet, and the other methods have spin only where it found one. Wavenumbers are with the slab held still, so by the reduced mass the stretch of a bond to one of its atoms is too low, by up to about half where that atom is much the lighter. Reactants and products are each at their lowest found, and apart, from runs that aren't among those timed here. For a metal complex that any cycle doses, a whole silane, H2, O2, O3 and N2O, that is only among the forms in which it lands from the gas. Free molecules and solids were relaxed in rev-vdW-DF2 too, in cells and meshes of their own, and each method has one cutoff for them and the slab. Atoms count as bonded within 1.22 times the sum of their covalent radii plus 0.1 Å, and hollows of different stacking aren't told apart.", "search": "The learned potential PET-MAD began 18 scans and 40 guesses with the bonds half made, and refined the lowest, which it also tried at 24 other places. Another learned potential climbed from 32 copies of the lowest tops. DFT tried 3 of the lowest paths, and a lower one may exist. Moves between sites and conformers are taken to be faster than the step. One calculator jumped between all these structures, which is the likely cause of any warning on its trajectory's energy.", "known_errors": ["Against 15 barriers of small molecules on Ru, Rh, Ir and NiAl, derived from measurements (three are those of functionals that match molecular beams, one of them RPBE), the mean absolute error was 0.41 eV (46% of the mean size) in rev-vdW-DF2, 0.50 (55%) in r²SCAN+rVV10, 0.35 (39%) in optB88-vdW and 0.16 (18%) in RPBE. On average rev-vdW-DF2 put the 7 from the gas 0.56 eV (77%) too low, the 5 splittings on the surface 0.29 eV (31%) too low and the 3 recombinations 0.28 eV (22%) too high. In rev-vdW-DF2, 29 differences between them of over 0.2 eV (0.87 on average) were 58% off, and 86% had the right sign. So rev-vdW-DF2 missed our pass mark (0.2 eV and 25%, with differences under 50% off and 85% right in sign). RPBE met it. Trends between faces are barely tested. No measured case had a halogen, a precursor or a large ligand, or was on Mo or a silicide.", "In all 26 whole reactions that were checked against tabulated enthalpies (of metal halides, carbonyls and RuO₄), all four methods put the way from the gaseous precursor to the film too far uphill, by a mean 1.6 to 1.9 eV a molecule (47% to 57% of the mean size). Their spread doesn't show this error, and how it's shared among the steps is unknown.", "A random 162 steps were searched again on PET-MAD alone, about three times as hard and from another seed. In rev-vdW-DF2 its top was over 0.1 eV lower (about 14% of a typical barrier) in 24, and that much higher in 11. Only 10 of the lower ones were converged saddles that lead to the products, and those were at most 0.5 eV lower.", "As a test of the program alone, VASP made r²SCAN+rVV10 single points on the same structures for 1099 steps of smaller fragments without spin. Its barriers differed from our DFT code's by a mean 0.004 eV (0.6% of their mean size), and by at most 0.03."], "outcome": "The top is a saddle that was converged on DFT's forces, with a negative curvature along its mode. DFT relaxations from its two sides gave the structures before and after it. Those could stop at 0.05 eV/Å, so either may be a shelf and no true minimum.", "top_above_the_reactants_eV": {"rev-vdW-DF2": 0.34, "r²SCAN+rVV10": 0.33, "optB88-vdW": 0.42, "RPBE": 0.36, "range": "0.09 eV, 25% of their mean size (0.09 eV without RPBE)"}, "top_above_the_free_molecule_eV": {"rev-vdW-DF2": -2.82, "r²SCAN+rVV10": -3.44, "optB88-vdW": -2.65, "RPBE": 0.55, "range": "3.99 eV, 169% of their mean size (0.79 eV without RPBE)", "signs": "differ, but only by RPBE's"}, "reaction_energy_eV": {"rev-vdW-DF2": -1.56, "r²SCAN+rVV10": -1.69, "optB88-vdW": -1.51, "RPBE": -1.81, "range": "0.30 eV, 18% of their mean size (0.18 eV without RPBE)", "signs": "agree"}, "rates": {"about": "By transition-state theory, at kT/h over the highest in free energy of the top and the two sides, with no tunnelling, diffusion or count of equivalent paths. Where two fragments meet, a constant is per site, and is to be multiplied by both coverages. The adsorbate's atoms vibrate harmonically on a rigid slab, with imaginary modes and those under 50 cm⁻¹ raised to that, which understates the entropy of what is loosely bound.", "°C": [200, 300, 400], "forward": {"rev-vdW-DF2_zero_point_change_to_the_top_eV": -0.11, "rev-vdW-DF2_prefactor_over_the_top_at_300_°C_per_s": "7.6e+12", "log10_rate_constant_per_s": {"rev-vdW-DF2": [10.4, 10.9, 11.2], "r²SCAN+rVV10": [10.5, 11.0, 11.3], "optB88-vdW": [9.5, 10.2, 10.6], "RPBE": [10.1, 10.7, 11.0], "range": [1.0, 0.8, 0.7], "range_without_RPBE": [1.0, 0.8, 0.7]}}, "backward": {"rev-vdW-DF2_zero_point_change_to_the_top_eV": 0.0, "rev-vdW-DF2_prefactor_over_the_top_at_300_°C_per_s": "3.2e+12", "log10_rate_constant_per_s": {"rev-vdW-DF2": [-7.7, -4.1, -1.6], "r²SCAN+rVV10": [-8.9, -5.2, -2.5], "optB88-vdW": [-8.0, -4.4, -1.9], "RPBE": [-10.6, -6.5, -3.7], "range": [2.9, 2.4, 2.1], "range_without_RPBE": [1.2, 1.1, 0.9]}}, "from_the_gas": {"about": "Of an ideal gas that is trapped at every collision, and then either leaves or takes this step, on 15 sites a nm².", "collisions_per_site_and_s_at_10_Pa": [4900.0, 4400.0, 4100.0], "log10_chance_per_collision": {"rev-vdW-DF2": [0.0, 0.0, 0.0], "r²SCAN+rVV10": [0.0, 0.0, 0.0], "optB88-vdW": [0.0, 0.0, 0.0], "RPBE": [-10.0, -9.3, -8.7], "range": [10.0, 9.3, 8.7], "range_without_RPBE": [0.0, 0.0, 0.0]}}}, "in_rev-vdW-DF2": {"apart": {"Rh(cod)(Cp)*": "Rh to 5 Rh; C to 1 Rh (×5)", "Rh(cyclo[CCH2CH2CHCHCH2CH2CH])(Cp)*": "Rh to 5 Rh; C to 1 Rh (×8)", "H*": "H to 2 Rh"}, "along_the_path": {"before": {"eV_against_the_top_on_the_structures_mesh": -0.34, "parting_C2–H3_Å": 1.11, "bonded": "Rh to 5 Rh; C to 1 Rh (×5)"}, "top": {"eV_against_the_top_on_the_structures_mesh": 0.0, "parting_C2–H3_Å": 1.56, "bonded": "Rh to 5 Rh; C to 1 Rh (×5); H to 1 Rh"}, "after": {"eV_against_the_top_on_the_structures_mesh": -0.5, "parting_C2–H3_Å": 2.92, "bonded": "Rh to 5 Rh; C to 1 Rh (×5); H to 3 Rh"}}, "at_the_top": {"bonds_to_the_slab_Å": {"Rh1–Rh(s)": [2.78, 2.78, 2.8, 2.82, 2.83], "C2–Rh(s)": [2.03], "H3–Rh(s)": [1.63], "C22–Rh(s)": [2.04], "C24–Rh(s)": [2.21], "C26–Rh(s)": [2.13], "C30–Rh(s)": [2.24]}, "own_bonds_Å": {"Rh1–C2": 2.24, "Rh1–C4": 2.25, "C2–C4": 1.41, "C4–C6": 1.51, "C6–C9": 1.54, "Rh1–C12": 2.23, "C9–C12": 1.52, "Rh1–C14": 2.26, "C12–C14": 1.4, "C14–C16": 1.5, "C2–C19": 1.52, "C16–C19": 1.53, "C22–C24": 1.48, "C24–C26": 1.48, "Rh1–C28": 2.19, "C26–C28": 1.5, "C22–C30": 1.47, "C28–C30": 1.49}, "bader_charge_e": -0.15, "bader_charges_e": {"Rh1": 0.3, "C2": -0.17, "C4": -0.07, "C6": 0.05, "C9": 0.04, "C12": -0.08, "C14": -0.1, "C16": 0.04, "C19": 0.04, "C22": -0.1, "C24": -0.1, "C26": -0.09, "C28": -0.07, "C30": -0.1}, "work_function_eV": {"clean": 5.14, "with_it": 4.14}, "d_band_centre_of_the_bonded_atoms_when_clean_eV": -1.77, "largest_move_of_a_slab_atom_Å": 0.19, "wavenumbers_cm-1": "741i 62 79 100 116 134 148 167 180 188 194 217 246 253 275 298 315 333 336 384 396 442 530 548 553 557 572 653 680 723 731 743 760 778 787 798 823 833 853 874 880 895 904 917 941 950 962 966 975 1018 1020 1038 1050 1080 1137 1166 1173 1190 1196 1199 1209 1213 1258 1268 1274 1286 1294 1312 1322 1342 1393 1406 1413 1433 1451 1472 1837 2769 2803 2871 2879 2898 2903 2928 2932 2936 2940 2959 2985 2999 3023 3034 3039", "structure_Å": "Rh1 0.00 0.00 1.09; C2 -1.77 1.04 1.98; H3 -3.25 1.00 1.51; C4 -1.53 -0.14 2.72; H5 -2.22 -0.97 2.52; C6 -0.87 -0.19 4.08; H7 -0.70 -1.25 4.33; H8 -1.59 0.17 4.85; C9 0.46 0.58 4.17; H10 1.13 0.07 4.87; H11 0.28 1.58 4.59; C12 1.17 0.75 2.83; H13 2.15 0.28 2.73; C14 0.92 1.85 1.99; H15 1.78 2.17 1.37; C16 -0.10 2.93 2.23; H17 0.27 3.62 3.02; H18 -0.17 3.53 1.31; C19 -1.49 2.40 2.59; H20 -2.25 3.13 2.22; H21 -1.65 2.35 3.68; C22 -0.11 -4.19 1.47; H23 -0.35 -5.02 2.16; C24 1.28 -4.08 0.96; H25 1.95 -4.93 1.17; C26 1.78 -2.71 1.25; H27 2.71 -2.65 1.83; C28 0.63 -1.95 1.85; H29 0.87 -1.63 2.88; C30 -0.57 -2.83 1.79; H31 -1.31 -2.75 2.59; Rh(s) -0.20 1.26 -1.40; Rh(s) 0.33 -1.39 -1.36; Rh(s) 2.19 0.34 -0.66; Rh(s) -2.46 0.81 0.09; Rh(s) -1.76 -1.93 0.13; Rh(s) -1.42 -4.56 -0.04; Rh(s) 0.88 -4.08 -1.21; Rh(s) 2.71 -2.27 -0.61"}}, "notes": ["Whatever has over nine atoms other than H is in a wider cell than the rest. Each energy is taken against its own cell's clean slab.", "In RPBE the reactant lies above the free molecule at this structure, so that method's rates here mean little."], "doubts": ["Some of these results are doubtful; see the notes after them."], "notes_on_the_results": {"doubts": ["Rh(cod)(Cp)* has a ring that lies on the slab, and holds its Rh by only one carbon, so it's well on the way to splitting.", "Rh(cyclo[CCH2CH2CHCHCH2CH2CH])(Cp)* has a ring that lies on the slab, and holds its Rh by only one carbon, so it's well on the way to splitting."]}, "run_times": ["a search for a fragment's poses with the learned potential PET-MAD (151 atoms): 1,930 s on 16 vCPUs (Intel Xeon).", "a search for a step's saddles with the learned potential PET-MAD (151 atoms): 1,233 s on 16 vCPUs (Intel Xeon).", "rev-vdW-DF2 search for a saddle and its ends in our DFT code, with the learned potential PET-MAD choosing the steps, 2 runs (151 atoms): 2,095 to 2,361 s each on 16 vCPUs (AMD EPYC).", "rev-vdW-DF2 relaxation of a slab in our DFT code (120 atoms): 124 s on 16 vCPUs (AMD EPYC).", "rev-vdW-DF2 single point on a slab in our DFT code, with a search for lower electronic states, 3 runs (120 to 151 atoms): 92 to 888 s each on 16 vCPUs (AMD EPYC).", "r²SCAN+rVV10 single point on a slab in our DFT code, with a search for lower electronic states, 2 runs (120 to 151 atoms): 231 to 443 s each on 16 vCPUs (AMD EPYC, Intel Xeon).", "optB88-vdW single point on a slab in our DFT code, with a search for lower electronic states, 2 runs (120 to 151 atoms): 123 to 150 s each on 16 vCPUs (AMD EPYC).", "RPBE single point on a slab in our DFT code, with a search for lower electronic states, 2 runs (120 to 151 atoms): 76 to 146 s each on 16 vCPUs (AMD EPYC, Intel Xeon).", "searches for saddles and their ends with a learned potential, and not DFT (151 atoms): 28 s on one shared H100.", "rev-vdW-DF2 force constants of an adsorbate by finite differences in our DFT code, 6 runs (151 atoms): 1,632 to 6,344 s each on 16 vCPUs (AMD EPYC, Intel Xeon)."]}